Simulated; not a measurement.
{"series": "Added F atoms in amorphous In–Ga–Zn oxides in which Zn is 1/4 of the cations", "what_changes": "how much of the rest is Ga, in place of In, and the rate of cooling where the members' names differ in it", "about": "These values are gathered from the members' own records, and the series may have further members that aren't given here. A pair of members is compared in the methods that have both. The methods disagree on it if two put it in opposite orders, each by more than any stated margin, and it's otherwise too close to tell if one is within that margin. Signs are counted likewise. A percentage is null where the mean size is within the margin. Agreement between methods doesn't show that they're right.", "quantities": [{"quantity": "the mean over sites of the barrier of the lowest hop found at charge −1 (F moves to another place), in eV", "methods_and_checks": ["Plane-wave PAW DFT in our DFT code, in periodic amorphous cells of about 72 metal atoms that a learned potential quenched and r²SCAN relaxed. r²SCAN found the structures, and the hybrids are single points there. DD-PBE0 has 1/ε∞ of exact exchange, and HISS is a double range-separated hybrid. Each site is an O that was chosen at random, apart from its cell's others. \"HSE06, relaxed\" is no single point, but has each structure converged again in HSE06. At each charge DFT relaxed starting structures about the site. Where a first round of those gave a form of the wanted sort, with an even number of electrons, a learned potential proposed more. The lowest form of that sort was taken, which needn't be the lowest in the cell. Where hops were searched, it then settled, step by step, into any lower minimum that it reaches with its charge kept, either over less than 0.2 eV or, if that minimum is no hop away, by a way no higher than its lowest hop. The film wasn't annealed about it. Only the ion F⁻ was searched, between the film's atoms or in the place of an O that it pushes out. The first starts lay within about 3.5 Å of the chosen O, and were followed wherever they relaxed to. A hop moves the defect by over 1.5 Å, or changes which anions are bonded to each other. It keeps its charge all the way, and in r²SCAN has a barrier back of at least 0.15 eV. Ways on which the charge leaves for a band weren't aimed at, and don't count. A move of under 2.5 Å counts only if the ion both loses a metal and gains one. Changing places with an O was hardly searched. A hop may only cross the void that it's in, and leaving that can take several times as much, so the lowest doesn't show how mobile it is. A hop's barrier is r²SCAN's highest saddle over the start, with no zero-point energy or correction for images. Where it has several, those within 0.1 eV of that one were tested too, and some lower ones, as where its prefactor is large. Its rate adds the waiting time over any of them that lengthens the wait by a quarter or more in some method. An untested one may still be the slowest. A rate is along that one way, and counts no time in any minimum but the start. A hop's end may fall further. A single hop may be undone, so these aren't the activation energies of diffusion. A hop is a site's lowest of its sort in r²SCAN, even where the defect would sooner ionise. A site has no value where none of that sort was converged, and may have none where its search suggests a lower one, so those that have one needn't be typical. Nor has it one in a method in which the hop is shallow, with a filled level at its start or a counted saddle over the conduction edge or within 0.3 eV of it. Of a site's hops that end with the same sort of bonds among anions, only the lowest counts, and none does where a lower way was left unjoined. Two sites that lead to one form and hop count once. The methods share their sites, so they can agree on a difference that is only the sites' scatter. At 14 sites of seven such defects in two compositions, r²SCAN's search was repeated with about twice the starts and paths. Two, of F and Cl in an O's place, found lower starts and hadn't ended. Of the others' 14 lowest barriers, eight stayed within 0.05 eV, and six fell, by 3 to 23%, so a lower hop is often missed. Converged again in cells four times as large, in r²SCAN at the lower cutoff, 13 barriers moved by 0.06 eV (root mean square; 4% of their mean), and one of them by about 20%. Another, which moves 26 atoms, didn't converge there. At the same structures, 94 r²SCAN barriers, none of them O₂'s, differed in VASP by 0.05 eV (root mean square; 4% of their mean), and the oxide ion's by 9%. Against the RPA at the same structures, 131 barriers of F, Cl, N₂ and the oxide ion differed by 8% in r²SCAN, 4% in HSE06, 5% in DD-PBE0 and 14% in HISS (root mean squares, over their mean of 1.3 eV). These defects' prefactors weren't tested, and nor was the harmonic approximation. We know of no measured barrier or rate that is surely this defect's, so these values are unchecked."], "members": [{"member": "In:Ga:Zn = 2:1:1, cooled at 10 K/ps", "note": "Over 16 of 16 sites, with a standard error of about 0.09.", "r²SCAN": 0.97, "HSE06": 0.97, "DD-PBE0": 0.97, "HISS": 1.01, "HSE06, relaxed": 0.97}, {"member": "In:Ga:Zn = 1:2:1, cooled at 10 K/ps", "note": "Over 16 of 16 sites, with a standard error of about 0.09.", "r²SCAN": 0.92, "HSE06": 0.93, "DD-PBE0": 0.94, "HISS": 0.99, "HSE06, relaxed": 0.92}], "agreement": {"margin": 0.13, "all methods": {"on_each_member's_sign": {"agree": 2, "disagree": 0}, "on_each_pair's_order": {"agree": 0, "disagree": 0, "too_close_to_tell": 1}}, "HSE06 against r²SCAN": {"on_each_member's_sign": {"agree": 2, "disagree": 0}, "on_each_pair's_order": {"agree": 0, "disagree": 0, "too_close_to_tell": 1}, "mean_difference": 0.005, "mean_absolute_difference_as_percent_of_the_mean_size": 0.5, "mean_absolute_difference_in_changes_between_members_as_percent_of_their_mean_size": null}, "DD-PBE0 against r²SCAN": {"on_each_member's_sign": {"agree": 2, "disagree": 0}, "on_each_pair's_order": {"agree": 0, "disagree": 0, "too_close_to_tell": 1}, "mean_difference": 0.01, "mean_absolute_difference_as_percent_of_the_mean_size": 1.1, "mean_absolute_difference_in_changes_between_members_as_percent_of_their_mean_size": null}, "HISS against r²SCAN": {"on_each_member's_sign": {"agree": 2, "disagree": 0}, "on_each_pair's_order": {"agree": 0, "disagree": 0, "too_close_to_tell": 1}, "mean_difference": 0.055, "mean_absolute_difference_as_percent_of_the_mean_size": 5.8, "mean_absolute_difference_in_changes_between_members_as_percent_of_their_mean_size": null}, "HSE06, relaxed against r²SCAN": {"on_each_member's_sign": {"agree": 2, "disagree": 0}, "on_each_pair's_order": {"agree": 0, "disagree": 0, "too_close_to_tell": 1}, "mean_difference": 0.0, "mean_absolute_difference_as_percent_of_the_mean_size": 0.0, "mean_absolute_difference_in_changes_between_members_as_percent_of_their_mean_size": null}}}, {"quantity": "the mean over sites of log10 of the rate per second of the lowest hop found at charge −1 (F moves to another place), at 400 °C", "methods_and_checks": ["Plane-wave PAW DFT in our DFT code, in periodic amorphous cells of about 72 metal atoms that a learned potential quenched and r²SCAN relaxed. r²SCAN found the structures, and the hybrids are single points there. DD-PBE0 has 1/ε∞ of exact exchange, and HISS is a double range-separated hybrid. Each site is an O that was chosen at random, apart from its cell's others. \"HSE06, relaxed\" is no single point, but has each structure converged again in HSE06. At each charge DFT relaxed starting structures about the site. Where a first round of those gave a form of the wanted sort, with an even number of electrons, a learned potential proposed more. The lowest form of that sort was taken, which needn't be the lowest in the cell. Where hops were searched, it then settled, step by step, into any lower minimum that it reaches with its charge kept, either over less than 0.2 eV or, if that minimum is no hop away, by a way no higher than its lowest hop. The film wasn't annealed about it. Only the ion F⁻ was searched, between the film's atoms or in the place of an O that it pushes out. The first starts lay within about 3.5 Å of the chosen O, and were followed wherever they relaxed to. A hop moves the defect by over 1.5 Å, or changes which anions are bonded to each other. It keeps its charge all the way, and in r²SCAN has a barrier back of at least 0.15 eV. Ways on which the charge leaves for a band weren't aimed at, and don't count. A move of under 2.5 Å counts only if the ion both loses a metal and gains one. Changing places with an O was hardly searched. A hop may only cross the void that it's in, and leaving that can take several times as much, so the lowest doesn't show how mobile it is. A hop's barrier is r²SCAN's highest saddle over the start, with no zero-point energy or correction for images. Where it has several, those within 0.1 eV of that one were tested too, and some lower ones, as where its prefactor is large. Its rate adds the waiting time over any of them that lengthens the wait by a quarter or more in some method. An untested one may still be the slowest. A rate is along that one way, and counts no time in any minimum but the start. A hop's end may fall further. A single hop may be undone, so these aren't the activation energies of diffusion. A hop is a site's lowest of its sort in r²SCAN, even where the defect would sooner ionise. A site has no value where none of that sort was converged, and may have none where its search suggests a lower one, so those that have one needn't be typical. Nor has it one in a method in which the hop is shallow, with a filled level at its start or a counted saddle over the conduction edge or within 0.3 eV of it. Of a site's hops that end with the same sort of bonds among anions, only the lowest counts, and none does where a lower way was left unjoined. Rates are from harmonic transition-state theory with quantum modes and no thermal expansion, times Skodje and Truhlar's tunnelling factor for a parabolic barrier. A prefactor is one saddle's rate divided by exp(−barrier/kT), so it includes the zero-point energy, which the barrier leaves out. Every method's rate has r²SCAN's prefactor, in which any other mode within 15 cm⁻¹ of zero counts as 15. Two sites that lead to one form and hop count once. The methods share their sites, so they can agree on a difference that is only the sites' scatter. At 14 sites of seven such defects in two compositions, r²SCAN's search was repeated with about twice the starts and paths. Two, of F and Cl in an O's place, found lower starts and hadn't ended. Of the others' 14 lowest barriers, eight stayed within 0.05 eV, and six fell, by 3 to 23%, so a lower hop is often missed. Converged again in cells four times as large, in r²SCAN at the lower cutoff, 13 barriers moved by 0.06 eV (root mean square; 4% of their mean), and one of them by about 20%. Another, which moves 26 atoms, didn't converge there. At the same structures, 94 r²SCAN barriers, none of them O₂'s, differed in VASP by 0.05 eV (root mean square; 4% of their mean), and the oxide ion's by 9%. Against the RPA at the same structures, 131 barriers of F, Cl, N₂ and the oxide ion differed by 8% in r²SCAN, 4% in HSE06, 5% in DD-PBE0 and 14% in HISS (root mean squares, over their mean of 1.3 eV). These defects' prefactors weren't tested, and nor was the harmonic approximation. We know of no measured barrier or rate that is surely this defect's, so these values are unchecked."], "members": [{"member": "In:Ga:Zn = 2:1:1, cooled at 10 K/ps", "note": "Over 16 of 16 sites, with a standard error of about 0.64.", "r²SCAN": 5.5, "HSE06": 5.5, "DD-PBE0": 5.5, "HISS": 5.2, "HSE06, relaxed": 5.5}, {"member": "In:Ga:Zn = 1:2:1, cooled at 10 K/ps", "note": "Over 16 of 16 sites, with a standard error of about 0.64.", "r²SCAN": 5.9, "HSE06": 5.9, "DD-PBE0": 5.7, "HISS": 5.4, "HSE06, relaxed": 5.9}], "agreement": {"margin": 0.91, "all methods": {"on_each_member's_sign": {"agree": 2, "disagree": 0}, "on_each_pair's_order": {"agree": 0, "disagree": 0, "too_close_to_tell": 1}}, "HSE06 against r²SCAN": {"on_each_member's_sign": {"agree": 2, "disagree": 0}, "on_each_pair's_order": {"agree": 0, "disagree": 0, "too_close_to_tell": 1}, "mean_difference": 0.0, "mean_absolute_difference_as_percent_of_the_mean_size": 0.0, "mean_absolute_difference_in_changes_between_members_as_percent_of_their_mean_size": null}, "DD-PBE0 against r²SCAN": {"on_each_member's_sign": {"agree": 2, "disagree": 0}, "on_each_pair's_order": {"agree": 0, "disagree": 0, "too_close_to_tell": 1}, "mean_difference": -0.1, "mean_absolute_difference_as_percent_of_the_mean_size": 1.8, "mean_absolute_difference_in_changes_between_members_as_percent_of_their_mean_size": null}, "HISS against r²SCAN": {"on_each_member's_sign": {"agree": 2, "disagree": 0}, "on_each_pair's_order": {"agree": 0, "disagree": 0, "too_close_to_tell": 1}, "mean_difference": -0.4, "mean_absolute_difference_as_percent_of_the_mean_size": 7.0, "mean_absolute_difference_in_changes_between_members_as_percent_of_their_mean_size": null}, "HSE06, relaxed against r²SCAN": {"on_each_member's_sign": {"agree": 2, "disagree": 0}, "on_each_pair's_order": {"agree": 0, "disagree": 0, "too_close_to_tell": 1}, "mean_difference": 0.0, "mean_absolute_difference_as_percent_of_the_mean_size": 0.0, "mean_absolute_difference_in_changes_between_members_as_percent_of_their_mean_size": null}}}, {"quantity": "the mean over sites of the formation energy at charge −1, in eV", "methods_and_checks": ["Plane-wave PAW DFT in our DFT code, in periodic amorphous cells of about 72 metal atoms that a learned potential quenched and r²SCAN relaxed. r²SCAN found the structures, and the hybrids are single points there. DD-PBE0 has 1/ε∞ of exact exchange, and HISS is a double range-separated hybrid. Each site is an O that was chosen at random, apart from its cell's others. \"HSE06, relaxed\" is no single point, but has each structure converged again in HSE06. At each charge DFT relaxed starting structures about the site. Where a first round of those gave a form of the wanted sort, with an even number of electrons, a learned potential proposed more. The lowest form of that sort was taken, which needn't be the lowest in the cell. Where hops were searched, it then settled, step by step, into any lower minimum that it reaches with its charge kept, either over less than 0.2 eV or, if that minimum is no hop away, by a way no higher than its lowest hop. The film wasn't annealed about it. Only the ion F⁻ was searched, between the film's atoms or in the place of an O that it pushes out. The first starts lay within about 3.5 Å of the chosen O, and were followed wherever they relaxed to. A formation energy has the Fermi level at the same method's conduction edge, counts F from ½F₂ at rest, and has Kumagai and Oba's correction for a charge's images. A site that has no such form, as one that traps nothing, has no value. Two sites that lead to one form count once. The methods share their sites, so they can agree on a difference that is only the sites' scatter. At 30 sites of ten such defects in three compositions, r²SCAN's search was repeated with up to twice the starts and other random shakes. Of their 55 forms, 51 kept their energy within 0.05 eV. The other four differed by 0.3 to 0.5 eV (20 to 35% of r²SCAN's mean gap), two each way, so a search can miss a lower form. In cells four times as large, relaxed again in r²SCAN at the lower cutoff and with no new search, 55 formation energies moved by 0.13 eV, and 39 levels by 0.12 (root mean squares; both about 9% of that gap). Those of charged added O, of two holes and of two trapped electrons moved by up to 0.5. At the same structures, 16 r²SCAN levels differed in VASP by 0.04 eV, and 47 formation energies by 0.08 (root mean squares; 3 and 6% of that gap). No energy or level of this defect in an amorphous film was compared with a measurement, so those and their trends with composition are unchecked. In crystals, the enthalpies of making ZnF₂ and GaF₃ from their metals' oxides and F₂, with O₂ given off, were compared with measured ones, at 298 K and with r²SCAN's harmonic modes. HSE06's were 2.5% off (0.05 eV for each F; a root mean square), within our bar of 0.2 eV, r²SCAN's and DD-PBE0's 3%, and HISS's 6%. HSE06's gap of amorphous InGaZnO₄ is 21% under measured ones, and DD-PBE0's and HISS's are 8 to 9% over."], "members": [{"member": "In:Ga:Zn = 2:1:1, cooled at 10 K/ps", "note": "Over 14 of 16 sites, with a standard error of about 0.05. Hops were searched at 14 sites, which lets a form settle lower.", "r²SCAN": -3.03, "HSE06": -2.94, "DD-PBE0": -3.34, "HISS": -3.56, "HSE06, relaxed": -2.98}, {"member": "In:Ga:Zn = 1:2:1, cooled at 10 K/ps", "note": "Over 16 of 16 sites, with a standard error of about 0.06. Hops were searched at 15 sites, which lets a form settle lower.", "r²SCAN": -3.27, "HSE06": -3.24, "DD-PBE0": -3.75, "HISS": -3.88, "HSE06, relaxed": -3.27}], "agreement": {"margin": 0.09, "all methods": {"on_each_member's_sign": {"agree": 2, "disagree": 0}, "on_each_pair's_order": {"agree": 1, "disagree": 0}}, "HSE06 against r²SCAN": {"on_each_member's_sign": {"agree": 2, "disagree": 0}, "on_each_pair's_order": {"agree": 1, "disagree": 0}, "mean_difference": 0.06, "mean_absolute_difference_as_percent_of_the_mean_size": 1.9, "mean_absolute_difference_in_changes_between_members_as_percent_of_their_mean_size": 25.0}, "DD-PBE0 against r²SCAN": {"on_each_member's_sign": {"agree": 2, "disagree": 0}, "on_each_pair's_order": {"agree": 1, "disagree": 0}, "mean_difference": -0.395, "mean_absolute_difference_as_percent_of_the_mean_size": 12.5, "mean_absolute_difference_in_changes_between_members_as_percent_of_their_mean_size": 70.8}, "HISS against r²SCAN": {"on_each_member's_sign": {"agree": 2, "disagree": 0}, "on_each_pair's_order": {"agree": 1, "disagree": 0}, "mean_difference": -0.57, "mean_absolute_difference_as_percent_of_the_mean_size": 18.1, "mean_absolute_difference_in_changes_between_members_as_percent_of_their_mean_size": 33.3}, "HSE06, relaxed against r²SCAN": {"on_each_member's_sign": {"agree": 2, "disagree": 0}, "on_each_pair's_order": {"agree": 1, "disagree": 0}, "mean_difference": 0.025, "mean_absolute_difference_as_percent_of_the_mean_size": 0.8, "mean_absolute_difference_in_changes_between_members_as_percent_of_their_mean_size": 20.8}}}]}